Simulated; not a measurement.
{"formula": "Fe3(HPO4)4·4H2O", "space_group": "P2_1/c", "property": "orbital make-up of the electronic states", "method": {"name": "r²SCAN+U (U = 2.5 eV on Fe), with Löwdin's projections of the states", "program": "our DFT code", "known_error": "In our tests on eleven compounds of Cr to Ni, VASP's U, which acts on other orbitals than our DFT code's, gave the d states 1 to 9 points more of the valence edge, in one made the lowest empty state another band's, and moved the d states' centre up by up to 0.4 eV and the anion's p down by up to 0.6 in the five where those were compared, while another choice of orbitals often changes a share by 10 to 60% of itself."}, "notes": ["Our DFT code projects the states on free atoms' orbitals, made orthogonal by Löwdin's method, and our own script averages over energy, so counts and shares are approximate.", "A shell's centre is the mean energy of the middle 80% of its filled states, over all its element's atoms, and its marks are the means around their 10% and 90% points. Its count includes its share of the bonds, so a formally empty shell has one too.", "Energies are from the valence-band top, and states are counted down to −12 eV. A shell may have gaps between its marks, so its centre is a mean and needn't be a level. Weight in a distant band can pull a mark far out, and the centre too.", "The U lowers the filled states of the shell that it acts on and raises the empty ones, so these figures depend on its size.", "The shares of the highest filled and the lowest empty state are means over any states that are degenerate with them. Those within 0.3 eV can differ, since a flatter band nearby can outweigh that state.", "The rest of the states lies in shells that aren't named, such as most elements' outer s, or in no orbital, as between the atoms. Most metals' empty p shells aren't projected on, so their neighbours' counts and shares take in part of that weight.", "The remaining notes are on the crystal's structure and ground state.", "In our tests on oxides, the gap in r²SCAN with a U missed measured ones by 0.5 eV on average, and was about as often too wide as too narrow.", "r²SCAN+U can choose the wrong magnetic order, or give one to a crystal that really has none."], "caution": "Some of these results are doubtful; see the notes after them.", "values": {"filled_shells": {"Fe 3d": {"electrons_per_atom": 5.8, "centre_eV": -5.76, "lower_mark_eV": -8.8, "upper_mark_eV": -1.5}, "H 1s": {"electrons_per_atom": 0.4, "centre_eV": -8.67, "lower_mark_eV": -10.4, "upper_mark_eV": -5.6}, "P 3p": {"electrons_per_atom": 1.1, "centre_eV": -6.73, "lower_mark_eV": -9.3, "upper_mark_eV": -3.9}, "O 2p": {"electrons_per_atom": 5.1, "centre_eV": -4.7, "lower_mark_eV": -8.9, "upper_mark_eV": -2.1}}, "shares_within_0.3_eV_of_the_valence_band_top_percent": {"Fe 3d": 96, "O 2p": 2, "the rest": 1}, "shares_within_0.3_eV_of_the_conduction_band_bottom_percent": {"Fe 3d": 91, "O 2p": 8, "P 3p": 1, "the rest": 1}, "shares_of_the_highest_filled_state_percent": {"Fe 3d": 96, "O 2p": 3, "the rest": 1}, "shares_of_the_lowest_empty_state_percent": {"Fe 3d": 93, "O 2p": 5, "P 3p": 1, "the rest": 1}}, "structure": {"cell": {"a": 5.122, "b": 16.539, "c": 9.946, "beta": 119.31}, "sites": [["Fe", "2a", 0, 0, 0], ["Fe", "4e", 0.108, 0.1989, 0.381], ["H", "4e", -0.0131, 0.6161, 0.6712], ["H", "4e", 0.3131, 0.4656, 0.0285], ["H", "4e", 0.13, 0.0482, 0.76], ["H", "4e", 0.4203, 0.5835, 0.4384], ["H", "4e", 0.3198, 0.2042, 0.6915], ["H", "4e", 0.4252, 0.7081, 0.8504], ["P", "4e", 0.2647, 0.6923, 0.5044], ["P", "4e", 0.4656, 0.5745, 0.1841], ["O", "4e", -0.0088, 0.5583, 0.6917], ["O", "4e", 0.0672, 0.7002, 0.5779], ["O", "4e", 0.1273, 0.73, 0.3438], ["O", "4e", 0.212, 0.6356, 0.1236], ["O", "4e", 0.2926, 0.5971, 0.4881], ["O", "4e", 0.3089, 0.0957, 0.3694], ["O", "4e", 0.328, 0.0118, 0.6231], ["O", "4e", 0.375, 0.1857, 0.6154], ["O", "4e", 0.3851, 0.066, 0.1401], ["O", "4e", 0.4223, 0.2256, 0.8909]], "relaxed_in": "r²SCAN+U (U = 2.5 eV on Fe)", "starting_structure": "a measured one from the Crystallography Open Database"}, "ground_state": {"method": "r²SCAN+U", "program": "our DFT code", "energy_above_hull_meV_per_atom": 5, "magnetic_order": "antiferromagnetic"}, "notes_on_the_results": {"notes": ["What a shell has below the lowest energy that is counted, as in the 2s bands of N, O and F, is left out, so its count can be short. That limit may run through a band here, so the marks and centres of H 1s may depend on it.", "The remaining notes are on the crystal's structure and ground state.", "The electrons with a U may settle in several states, and this is the lowest that a search found in this cell."]}, "run_times": {"this_property": ["Our DFT code, r²SCAN+U single point with density of states (156 atoms, 3×3×3 k-mesh, 196-point k-mesh for the density of states, spin-polarised): 42 min on 16 vCPUs (AMD EPYC)."]}}